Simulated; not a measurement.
{"formula": "Sc2Mo3O12", "space_group": "Pbcn", "property": "large polarons", "method": {"name": "r²SCAN, by Fröhlich's model and Feynman's solution of it, from the band masses, the Born charges and the vibrations at Γ", "program": "dft", "known_error": "In our tests on six simple semiconductors and halides, the electrons' coupling lay within 20% of the value that follows from measurements in five (listed by Devreese, arXiv:cond-mat/0004497) and was half of it in CuCl (whose measured phonon we took from memory), and holes, edges of d or f bands and compounds of Pb, Bi or Po weren't tested."}, "notes": ["Masses are in electron masses, at the polar phonons' energy from each band edge, and α is the Fröhlich coupling. The model leaves out short-range forces, which can trap a carrier whatever its α.", "Here k is in the reciprocal vectors of the cell that is given.", "The remaining notes are on the crystal's structure and ground state.", "In a wide-gap oxide of Ti, V, Nb, Ta, Mo or W, the gap in r²SCAN is typically 0 to 15% below the measured edge of absorption, by our tests."], "caution": "Some of these results are doubtful; see the notes after them.", "structure": {"cell": {"a": 13.296, "b": 9.591, "c": 9.686}, "sites": [["Sc", "8d", 0.119, 0.2492, 0.0349], ["Mo", "4c", 0, 0.9753, 0.25], ["Mo", "8d", 0.1447, 0.3968, 0.3804], ["O", "8d", 0.0275, 0.3231, 0.4225], ["O", "8d", 0.0592, 0.13, 0.8749], ["O", "8d", 0.0909, 0.0824, 0.1706], ["O", "8d", 0.1402, 0.4216, 0.9074], ["O", "8d", 0.1709, 0.3638, 0.2049], ["O", "8d", 0.2386, 0.3226, 0.4859]], "relaxed_in": "r²SCAN", "starting_structure": "a calculated one from the Materials Project"}, "values": {"electron_frohlich_coupling": 3.9, "electron_polaron_binding_meV": 295, "electron_polaron_mass_m_e": 5.4, "hole_frohlich_coupling": 6.7, "hole_polaron_binding_meV": null, "hole_polaron_mass_m_e": null, "mean_longitudinal_polar_phonon_meV": 72}, "ground_state": {"method": "r²SCAN", "program": "dft", "energy_above_hull_meV_per_atom": 0, "magnetic_order": "none"}, "notes_on_the_results": {"notes": ["ε∞ is 3.18 and ε₀ is 8.86, and 1/ε∞ − 1/ε₀, as a mean over directions, is 0.201. The longitudinal polar modes that screen most lie between 42 and 124 meV.", "Electrons, at the zone-boundary point k = (0, 0.5, 0): the conductivity mass is 1.7, and α uses ⟨√m⟩² = 1.8, over 2 bands. Summed over the polar modes, α is 3.90, and with a mean phonon of 72 meV the length √(ħ/2mω) is 5.4 Å. The polaron is bound by 295 meV, and its mass is 5.4. With the band's anisotropy, the coupling adds to the polaron's mass, to first order, as α = 4.90 would in a round band. The bands' mixing, which is left out, would make the polaron heavier. By direction and band, the masses run from about 0.90 to 13 or more, so one mass stands for them only roughly. So heavy a carrier, with so short a length, may really be a small polaron, which this model doesn't describe. Another valley at a point near k = (0, 0, 0.49), 0.10 eV further from the gap, is left out.", "Holes, at Γ: the conductivity mass is 8.2, and α uses ⟨√m⟩² = 5.4, over 2 bands. Summed over the polar modes, α is 6.70, and with a mean phonon of 72 meV the length √(ħ/2mω) is 3.2 Å. The polaron is bound by 549 meV, and its mass is 100. The bands' mixing, which is left out, would make the polaron heavier. By direction and band, the masses run from about 3.2 to 20 or more, so one mass stands for them only roughly. The polaron's binding and mass count as no value, since so strongly coupled a carrier may well trap itself and hop, which a large polaron's model doesn't describe.", "Each band within 0.12 eV of an edge is calculated out to 0.4 Å⁻¹ from it, and interpolated smoothly between the calculated directions. The conductivity mass is from the carriers' mean squared speed in those bands, by Boltzmann's weights. Their kT is set to two fifths of the phonons' energy, so that a parabolic band's current would be carried at that energy.", "For the coupling and the range of masses, a band is taken as a parabola in each direction, which understates α and the polaron's mass where it flattens further out. Where it doesn't reach the phonons' energy, the parabola is fitted where it comes nearest to that, and is rough. In the coupling, a split-off band counts by its Boltzmann factor at 300 K, or is left out if it's over 0.04 eV away and flat in some direction. A polaron's mass is the conductivity mass times the factor that Feynman's whole solution gives for the ellipsoid that best fits its band.", "The lowest vibration at Γ, at 27 cm⁻¹, is too near zero to tell whether the crystal would distort."]}, "run_times": {"this_property": ["r²SCAN DFPT Γ-point phonons, permittivity and Born charges with their ground state (68 atoms, 8 k-points, further k-points of its own for the field's response): 12 s on one H100 GPU.", "r²SCAN single point with band energies, 6 runs (68 atoms, 8 k-points): from 22 s (bands at 11 k-points) to 6.8 min (bands at 169 k-points) on 16 vCPUs, summing to 10 min.", "r²SCAN single point with band energies (68 atoms, 8 k-points, bands at 14 k-points): 85 s on 4 vCPUs (Intel Xeon).", "Together these used 2.9 vCPU-hours and 12 s of an H100."]}}